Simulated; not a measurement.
{"formula": "TiV2Mo", "space_group": "P4/mmm", "property": "relaxed structure and formation energy", "method": {"name": "r²SCAN", "program": "dft", "known_error": "On magnetic metals in our tests, it missed measured formation enthalpies by 0.08 eV per atom and volumes by 2% on average. Its competing phases and elements may have used any of our builds. Put on one zero, their energies agreed within 0.13 meV per atom in nine of ten, but about one magnetic run in fifty ended in another state."}, "notes": ["A learned potential took the relaxation's first steps, and DFT finished it. No distortion of lower symmetry was looked for, except any that an order of spins or orbitals brings, so the crystal may be unstable against one.", "The hull is built from a list of measured and predicted phases of these elements, in the same method. Most of those were relaxed by a learned potential and then loosely by DFT, which in a few left the potential's cell as it was.", "In our tests the cohesive energies of 22 transition metals missed by 0.4 eV per atom on average, and a compound carries its elements' errors in proportion.", "The states at the Fermi level are averaged over about 0.1 eV.", "The formation energy is relative to ω-Ti (lower in r²SCAN than its usual form), bcc V and bcc Mo.", "r²SCAN can give a metal moments that are too large, or that the real one lacks, and can choose the wrong order."], "caution": "Some of these results are doubtful; see the notes after them.", "values": {"formation_energy_eV_per_atom": -0.026, "energy_above_hull_meV_per_atom": 52, "cohesive_energy_eV_per_atom": 4.94, "band_gap_eV": 0.0, "states_at_fermi_level_per_eV_per_atom": 1.08, "unenhanced_sommerfeld_coefficient_mJ_per_K2_per_mol_of_atoms": 2.56, "density_g_per_cm3": 6.84, "volume_Å3_per_atom": 14.91, "magnetic_order": "antiferromagnetic", "kind_of_order_is_decided_in_this_method": true, "net_moment_μB_per_formula_unit": 0.0, "dimensions_of_bonding": 3, "is_polar": false, "nearest_neighbours_Å": {"V–Mo": 2.63, "Ti–V": 2.75}, "neighbours": {"Ti": "8 V at 2.75 Å, 4 Ti at 3.09 Å and 2 Mo at 3.12 Å", "V": "4 Mo at 2.63 Å, 4 Ti at 2.75 Å and 6 V (1 at 2.92, 4 at 3.09 and 1 at 3.33 Å)", "Mo": "8 V at 2.63 Å, 4 Mo at 3.09 Å and 2 Ti at 3.12 Å"}, "lowest_mixture_of_other_formulas": [{"formula": "V3Mo2", "space_group": "R-3m", "share_of_atoms": 0.625, "formation_energy_eV_per_atom": -0.121, "structure_is_by_analogy": true}, {"formula": "TiV2", "space_group": "I4/mmm", "share_of_atoms": 0.188, "formation_energy_eV_per_atom": -0.016, "structure_is_from": "Alexandria"}, {"formula": "Ti", "share_of_atoms": 0.188}], "energy_above_that_mixture_meV_per_atom": 52}, "structure": {"cell": {"a": 3.09, "c": 6.249}, "sites": [["Ti", "1a", 0, 0, 0], ["V", "2h", 0.5, 0.5, 0.2665], ["Mo", "1b", 0, 0, 0.5]], "relaxed_in": "r²SCAN", "before_relaxation": {"source": "a calculated one from the Alexandria database", "space_group": "P4/mmm", "cell": {"a": 3.083, "c": 6.278}, "sites": [["Ti", "1a", 0, 0, 0], ["V", "2h", 0.5, 0.5, 0.2648], ["Mo", "1b", 0, 0, 0.5]]}}, "notes_on_the_results": {"notes": ["Another structure of this formula, one from Alexandria in space group P2_1/m, lies 24 meV per atom below the crystal. That structure has a formation energy of −0.050 eV per atom and 14.8 Å³ per atom, and is listed with 8 atoms in its primitive cell. On its own mesh of k-points, that structure's gap is zero in r²SCAN."]}, "run_times": {"relaxation_and_ground_state": ["The learned potential PET-OMat, first guess at the structure, which DFT may not use (4 atoms): 6 s on 4 vCPUs (AMD EPYC).", "r²SCAN single point, 14 runs: from 5 s (4 atoms, 512 k-points, light settings) to 36 s (8 atoms, 256 k-points, spin-polarised, light settings) on 4 vCPUs, summing to 3.9 min.", "r²SCAN single point, 2 runs (8 atoms, 1,944 k-points, spin-polarised): 15 to 16 s each on 16 vCPUs.", "r²SCAN relaxation, 2 runs (4 atoms, 576 k-points, 5 steps): 9 s and 18 s (spin-polarised) on 4 vCPUs (Intel Xeon).", "r²SCAN relaxation, 5 runs: from 14 s (8 atoms, 288 k-points, spin-polarised, 6 steps) to 51 s (8 atoms, 1,944 k-points, spin-polarised, 4 steps) on 16 vCPUs (Intel Xeon), summing to 2.3 min.", "r²SCAN single point with band energies (8 atoms, 1,944 k-points, bands at 296 k-points, spin-polarised): 73 s on 16 vCPUs (Intel Xeon).", "Together these used 82 vCPU-minutes."]}}